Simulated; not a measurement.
{"formula": "C4HClN2S2", "space_group": "P2_1/c", "property": "band gap", "method": {"name": "HSE06, without phonons or spin–orbit coupling, but for the values that name the coupling", "program": "dft", "known_error": ""}, "notes": ["HSE06's band edges were sought on its k-mesh, at points where the ground state's bands lie at or near their edges, and where its own levels pointed to a narrower gap. So a place that symmetry doesn't fix is usually taken from those bands, and is only rough.", "Coordinates of k are in the reciprocal axes of the conventional cell."], "values": {"band_gap_eV": 2.34, "gap_type": "direct", "valence_top_at": "near k = (0.5, 0.46, 0)", "conduction_bottom_at": "near k = (0.5, 0.46, 0)", "least_direct_gap_eV": 2.34, "band_gap_with_spin_orbit_eV": 2.34}, "structure": {"cell": {"a": 7.537, "b": 11.092, "c": 7.941, "beta": 106.38}, "sites": [["C", "4e", 0.0788, 0.2111, 0.3482], ["C", "4e", 0.1747, 0.0776, 0.9428], ["C", "4e", 0.1992, 0.1999, 0.9561], ["C", "4e", 0.2982, 0.0023, 0.0605], ["H", "4e", 0.062, 0.0382, 0.8414], ["N", "4e", 0.1089, 0.0974, 0.375], ["N", "4e", 0.4041, 0.5552, 0.664], ["S", "4e", 0.2869, 0.0592, 0.5357], ["S", "4e", 0.3816, 0.2333, 0.6121], ["Cl", "4e", 0.1121, 0.7429, 0.8149]], "relaxed_in": "r²SCAN+rVV10", "starting_structure": "a measured one from the Crystallography Open Database"}, "ground_state": {"method": "r²SCAN+rVV10", "program": "dft", "energy_above_hull_meV_per_atom": 377, "band_gap_eV": 1.71, "magnetic_order": "none"}, "notes_on_the_results": {"notes": ["Spin–orbit coupling doesn't change the gap in r²SCAN on this structure, and so is taken not to change HSE06's."]}, "run_times": {"this_property": ["HSE06 single point with band energies (40 atoms, 20 k-points, bands at 8 k-points): 28 s on 32 vCPUs (AMD EPYC).", "r²SCAN single point, 2 runs (40 atoms): 6 s (20 k-points) and 11 s (60 k-points) on 16 vCPUs (AMD EPYC).", "r²SCAN single point with band energies, 3 runs (40 atoms, 20 k-points): from 9 s (bands at 17 k-points) to 25 s (bands at 69 k-points) on 16 vCPUs, summing to 48 s.", "r²SCAN+SOC single point with band energies (40 atoms, 20 k-points, with a search for the band edges over many further k-points): 29 s on 16 vCPUs (AMD EPYC).", "Together these used 40 vCPU-minutes.", "Of these, the runs added for a study of the band edges with spin–orbit coupling (methods run: r²SCAN, r²SCAN+SOC) used 25 vCPU-minutes.", "A calculation may also rest on runs that weren't added for it."]}}